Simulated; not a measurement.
{"fragment": "MoI", "formula": "MoI", "covered_by": "I*, 6 in the cell, or 5.3 a nm²", "face": "Mo(110)", "about": "Part of a network of reactions for the thermal atomic layer deposition of Mo on itself. The slab was cut from the crystal at rev-vdW-DF2's lattice (a = 3.149 Å), and is 6.7 Å thick, with its lowest 50% of atoms held. In rev-vdW-DF2's tests of this slab with Cl, CO and an adatom, a finer k-mesh than the energies' moved an energy of adsorption by up to 0.03 eV (1.5%), a wider cell (where the site was the same) by 0.02 eV (0.8%), and more held layers by 0.02 eV (0.9%), where the percentages are of those energies' mean size. ", "method": "Plane-wave PAW DFT in our DFT code. rev-vdW-DF2 made the structures and vibrations, from starts that learned potentials proposed, and r²SCAN+rVV10, optB88-vdW and RPBE are single points on those structures. optB88-vdW is close kin to rev-vdW-DF2, so their agreement shows little. RPBE has no dispersion, so it binds large fragments too weakly, to the slab and to each other. A star marks what is adsorbed. Energies are electronic, with no zero-point energy unless they say so. PET-MAD ran with D3 dispersion. The layer's copies are spectators, and whatever the equation names is added to them. Every structure has that same count, which stay whole on the slab but are arranged anew, and its energy is taken against the layer alone, as its own search arranged it, which needn't be the lowest way. What is added can squeeze the spectators into the rest of a small cell, which can cost more than on a wide face at this coverage. Only a metal atom that is added, bare or in a complex, may bond to spectators, and not if one of its ligands is their like. Any other bond to one counts as another species, and so as another step. Whether such a layer would form, or last at a process's temperature, isn't tested here.", "the_layer_alone_in_rev-vdW-DF2": {"copies_by_their_bonds": {"I to 3 Mo": 6}}, "known_errors": ["Against 9 binding energies of H, O and small molecules on Ru, Rh and Ir, derived from measurements, the mean absolute error was 0.33 eV (29% of the mean size) in rev-vdW-DF2, 0.49 (43%) in r²SCAN+rVV10, 0.33 (29%) in optB88-vdW and 0.29 (25%) in RPBE. In rev-vdW-DF2, all of them were too strong. RPBE's error is mostly that of NH₃ and two alkanes, which it binds too weakly or not at all. In rev-vdW-DF2, 7 differences between them of over 0.2 eV (0.61 on average) were 25% off, and 100% had the right sign. So rev-vdW-DF2 missed our pass mark (0.2 eV and 25%, with differences under 50% off and 85% right in sign). Trends between faces are barely tested. No measured case had a halogen, a precursor or a large ligand, or was on Mo or a compound.", "In all 26 whole reactions that were checked against tabulated enthalpies (of metal halides, carbonyls and RuO₄), all four methods put the way from the gaseous precursor to the film too far uphill, by a mean 1.6 to 1.9 eV a molecule (47% to 57% of the mean size). Their spread doesn't show this error, and how it's shared among the steps is unknown.", "That check is of clean faces. Among spectators only two values were checked, water's binding among O on Ru and CO's barrier to burning among O on Rh (with 0.44 of a layer, against the measured 0.5), and the mean absolute error was 0.18 eV (20% of the mean size) in rev-vdW-DF2, 0.33 (37%) in r²SCAN+rVV10, 0.18 (21%) in optB88-vdW and 0.27 (30%) in RPBE. These are too few for a pass.", "A lower arrangement may exist. A fragment that is no step's reactant has seldom had such a start.", "Of 161 random states and tops on covered faces, a search twice as long from another seed found one lower by over 0.1 eV for 29 (18%), by 1.12 eV at most, and only a higher one for 25. It found one for 1 of the 2 that had none.", "In 14 random cases with no spin in the narrower cells, VASP's r²SCAN+rVV10 gave the saddles' heights over their two ends within 0.008 eV of this program's on average (1.0% of their mean size), and 0.04 eV at worst."], "outcome": "The learned potential PET-MAD found no minimum in which it and the layer both stay whole, with no bond between them that would count here as another species. So DFT didn't run it, which doesn't show that it can't bind.", "its_starts": "it bonded to a spectator (56 starts)", "run_times": ["a search for a fragment's layers with the learned potential PET-MAD (74 atoms): 528 s on 16 vCPUs (AMD EPYC).", "anneals by molecular dynamics, and relaxations with a learned potential, and not DFT (70 atoms): 91 s on one shared H100.", "relaxations with a learned potential, and not DFT (70 atoms): 1 s on one shared H100.", "rev-vdW-DF2 relaxation of a slab in our DFT code, 4 runs (70 atoms): 46 to 75 s each on 16 vCPUs (AMD EPYC).", "rev-vdW-DF2 single point on a slab in our DFT code, with a search for lower electronic states (70 atoms): 257 s on 16 vCPUs (AMD EPYC).", "a search for a fragment's poses with the learned potential PET-MAD (66 atoms): 122 s on 16 vCPUs (AMD EPYC).", "a search for a fragment's poses among spectators with the learned potential PET-MAD (72 atoms): 129 s on 16 vCPUs (Intel Xeon)."]}